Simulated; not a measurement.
{"formula": "Ba2LaInO5", "space_group": "Cmc2_1", "property": "Pockels effect", "method": {"name": "r²SCAN perturbation theory for χ⁽²⁾, the Raman tensors, the Born charges and the vibrations at Γ, in a clamped cell at 0 K and at low optical frequency", "program": "The DFT code, with our own scripts for combining those by Veithen, Gonze and Ghosez's formula", "known_error": "In our tests on ten bulk crystals with gaps over 1.5 eV in r²SCAN, a main entry was typically 16% from the measured one and 0.6 to 1.3 times it, but three or four times off against films of AlN and GaN, and other entries were rougher."}, "notes": ["r is in Voigt's notation, with x, y and z along a, b and c. Symmetry gives the entries that aren't listed, and all change sign in the inverted crystal.", "Each largest value is over all polarisations of the light and directions of the field. The field's sense, which isn't given, is the one that makes r positive, and its parts' signs follow that.", "A field E changes the refractive index n by −n³rE/2.", "The remaining notes are on the crystal's structure and ground state.", "The gap in r²SCAN is typically 20 to 30% too narrow, by our tests."], "structure": {"cell": {"a": 3.704, "b": 14.863, "c": 11.48}, "sites": [["Ba", "4a", 0, 0.1029, 0], ["Ba", "4a", 0, 0.1366, 0.3992], ["La", "4a", 0, 0.2174, 0.6815], ["In", "4a", 0, 0.4775, 0.2341], ["O", "4a", 0, 0.0491, 0.6519], ["O", "4a", 0, 0.2786, 0.043], ["O", "4a", 0, 0.3267, 0.3053], ["O", "4a", 0, 0.3774, 0.6946], ["O", "4a", 0, 0.4903, 0.91]], "relaxed_in": "r²SCAN", "starting_structure": "a calculated one from the Alexandria database"}, "values": {"largest_r_pm_per_V": 1.12, "largest_n3r_pm_per_V": 9.21, "largest_n3r_over_the_permittivity_along_the_field_pm_per_V": 0.44, "of_the_largest_r": {"light_polarised": "at θ = 46° from z and φ = 90° from x", "field": "at θ = 79° from z and φ = 90° from x", "electrons_part_pm_per_V": 0.25, "ions_part_pm_per_V": 0.86, "clamped_permittivity_along_the_field": 20.8, "vibrations_that_give_most": [{"frequency_cm-1": 259, "part_pm_per_V": 0.74, "kinetic_energy": "93% on O"}, {"frequency_cm-1": 224, "part_pm_per_V": -0.31, "kinetic_energy": "90% on O"}, {"frequency_cm-1": 92, "part_pm_per_V": -0.25, "kinetic_energy": "39% on La, 37% on Ba, 12% on In and 11% on O"}]}, "r_pm_per_V": {"r42": -1.09, "r13": 0.89, "r51": 0.81, "r23": -0.34, "r33": -0.09}, "electrons_parts_pm_per_V": {"r42": -0.24, "r13": 0.42, "r51": 0.46, "r23": -0.22, "r33": 0.07}, "ions_parts_pm_per_V": {"r42": -0.85, "r13": 0.47, "r51": 0.35, "r23": -0.11, "r33": -0.16}, "refractive_indices_for_light_polarised": {"along a": 2.068, "along b": 2.061, "along c": 1.979}}, "ground_state": {"method": "r²SCAN", "program": "dft", "energy_above_hull_meV_per_atom": 53, "magnetic_order": "none"}, "notes_on_the_results": {"notes": ["The electrons' response keeps r²SCAN's own gap, which is about 3.0 eV on its k-mesh, though a mesh can miss the band edges. The cell is clamped, as above its acoustic resonances, so the part that a piezoelectric strain adds is left out.", "The product n³r is largest for about the same light and field as r.", "The ratio of n³r to the clamped permittivity along the field is largest for about the same light and field as r."]}, "run_times": {"this_property": ["r²SCAN DFPT Raman tensors and χ⁽²⁾ with their ground state (18 atoms, 12 k-points, 81-point k-mesh for the density and further k-points of its own for the field's response): 3.5 min on 16 vCPUs (Intel Xeon).", "r²SCAN DFPT Γ-point phonons, permittivity and Born charges with their ground state (18 atoms, 48 k-points, further k-points of its own for the field's response): 40 s on 16 vCPUs (AMD EPYC).", "Together these used 67 vCPU-minutes."]}}